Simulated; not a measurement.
{"formula": "TiRh3Zn2", "space_group": "Cmmm", "property": "electric field gradients and quadrupole couplings", "method": {"name": "r²SCAN", "program": "dft", "known_error": "In our tests on 74 crystals, 83 quadrupole couplings of various elements lay typically 10% from the measured ones, and within 25% four times in five, though small ones can be far off."}, "notes": ["The gradients are for atoms at rest. Vzz is the tensor's principal value of largest size. A coupling is the size of eQVzz/h, for the isotope's tabulated quadrupole moment Q (Stone, IAEA, INDC(NDS)-0833, 2021). A site's number counts its element's sites in the structure's order."], "caution": "Some of these results are doubtful; see the notes after them.", "structure": {"cell": {"a": 4.269, "b": 12.802, "c": 5.994}, "sites": [["Ti", "4i", 0, 0.1609, 0], ["Rh", "4k", 0, 0, 0.254], ["Rh", "8n", 0, 0.3316, 0.2483], ["Zn", "2b", 0.5, 0, 0], ["Zn", "2c", 0.5, 0, 0.5], ["Zn", "4j", 0, 0.1678, 0.5]], "relaxed_in": "r²SCAN", "starting_structure": "a calculated one from the Alexandria database"}, "values": {"sites": {"Ti": {"Vzz_1e21_V_per_m2": 0.46, "asymmetry": 0.37, "isotope": "49Ti", "quadrupole_coupling_size_MHz": 2.78, "highest_NQR_line_MHz": 0.587}, "Rh1": {"Vzz_1e21_V_per_m2": 3.75, "asymmetry": 0.52}, "Rh2": {"Vzz_1e21_V_per_m2": -3.08, "asymmetry": 0.36}, "Zn1": {"Vzz_1e21_V_per_m2": 0.92, "asymmetry": 0.2, "Vzz_axis": "along c", "isotope": "67Zn", "quadrupole_coupling_size_MHz": 2.7, "highest_NQR_line_MHz": 0.804}, "Zn2": {"Vzz_1e21_V_per_m2": -1.12, "asymmetry": 0.38, "Vzz_axis": "along a", "isotope": "67Zn", "quadrupole_coupling_size_MHz": 3.31, "highest_NQR_line_MHz": 0.966}, "Zn3": {"Vzz_1e21_V_per_m2": 0.7, "asymmetry": 0.13, "Vzz_axis": "along a", "isotope": "67Zn", "quadrupole_coupling_size_MHz": 2.06, "highest_NQR_line_MHz": 0.616}}}, "ground_state": {"method": "r²SCAN", "program": "dft", "energy_above_hull_meV_per_atom": 0, "magnetic_order": "none"}, "notes_on_the_results": {"notes": ["At Zn3, a coarser mesh of k-points changes the gradient by 9%.", "At Ti, Rh1 and Rh2, a coarser mesh of k-points may change the gradient by up to a quarter, or by 0.04 × 10²¹ V/m² where it is small."]}, "run_times": {"this_property": ["r²SCAN single point with electric field gradients (12 atoms, 1,152 k-points): 18 s on 16 vCPUs (Intel Xeon).", "r²SCAN single point with electric field gradients (12 atoms, 540 k-points): 22 s on 4 vCPUs (AMD EPYC).", "Together these used 6.3 vCPU-minutes."]}}